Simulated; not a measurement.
{"formula": "Cu3Nb2O8", "space_group": "P-1", "property": "barrier to an ion's migration", "of": {"ion": "Cu", "charge": 2, "mechanism": "vacancy", "path": "the easiest"}, "method": {"name": "r²SCAN in a supercell, on paths from nudged elastic bands in the learned potential PET-OMat", "program": "The DFT code, with UPET 0.3.1 and ASE 3.30 for the paths", "known_error": "For doubly charged ions in magnets we have compared only two barriers with measurements, and r²SCAN+U was within the measured range for Co in CoO, and 0.4 eV above it for Ni in NiO, where half of that came from a saddle that ended in a higher electronic state."}, "notes": ["The barrier is the least energy, above the lowest form of one isolated vacancy, at which the hops that were found join into an endless path. The energy to make the vacancy, its binding to other defects, and zero-point motion are left out.", "The supercell has 78 atoms and repeats every 9.0 Å, with the crystal's lattice held. The vacancy is made by removing Cu²⁺, against a uniform background charge, so no polaron goes with it.", "The potential's own figures, the hops' lengths and the size corrections come from structures that the learned potential PET-OMat relaxed and DFT didn't. The potential was trained on PBE, and has no notion of charge.", "Each energy has its own size correction, for the strain between the defect and its periodic copies, which the potential finds in a cell of 312 atoms. By a sum over point charges, the charge's interaction with its copies makes the barrier too high by about 0.8 eV divided by the static permittivity, which wasn't calculated.", "An element's sites are numbered in the order in which the structure lists them.", "The search follows a limited number of forms and hops, and can miss a lower path.", "Fixed settings of the search for hops, unless a run says otherwise: BFGS relaxes the defect's forms to 0.015 eV/Å or for 150 steps, whichever comes first. Each hop is first relaxed halfway along, in up to 5 of the roomiest ways past the atoms in between. Only hops that may bear on a barrier, and a few more, get a band, by one of those ways. Another way gets one only if its middle lies below that band's top, so a lower way can be missed. A band starts with 5 to 9 images between its ends, and has springs of 1 eV/Å² and the improved tangent. FIRE moves it to 0.3 eV/Å or for 25 steps, and then, with its top image climbing and looser limits for the others, to 0.04 eV/Å or for 80 steps. A band that passes a resting place is split there. A top image that hasn't settled is then moved on its own, by BFGS. A hop is given up if its ends relax to other places, if over 0.12 eV/Å is left on its top image, or if an atom jumps over 2.2 Å between images. In a larger cell BFGS relaxes each form and saddle to 0.01 eV/Å or for 110 steps, with a saddle kept from moving along its unstable mode, or along its band if none is found. It counts as lost there if its fastest atom's distance to one of its 4 nearest neighbours changes by over 0.3 Å. Any band still running 120 minutes into the search is stopped, and so is any relaxation at 180 minutes.", "Fixed settings of the denser bands in PET-OMat: up to 12 hops that still have no saddle, and may decide the easiest path or the barrier that was asked for, get such bands from two starts, and keep the lower. Those have 7 to 35 images between their ends, whatever number the run has set, and springs of 5 eV/Å². FIRE moves them whole for up to 250 steps, and only then do their top images climb, by BFGS. They are given up 220 minutes into the search, and in this potential the search's other two limits on time are 180 minutes longer than usual.", "Fixed settings of DFT's correction of a hop: it takes up to 10 quasi-Newton steps, which start from the potential's force constants and move no atom over 0.2 Å. They end once the next is predicted to change the energy by under 0.02 eV, or 0.06 after the last that is allowed, and that change is added. A saddle whose first forces reach 0.15 eV/Å (rms) is also tested by a step off it, if any step is left.", "The remaining notes are on the crystal's structure and ground state.", "r²SCAN can choose the wrong magnetic order, or give one to a crystal that really has none."], "caution": "Some of these results are doubtful; see the notes after them.", "values": {"barrier_eV": 0.8, "path_crosses_the_crystal": "along c", "hops_calculated_in_DFT": [{"between": "the split form on Cu2/Cu2 and the split form on Cu2/Cu2", "atoms_move_in_step": false, "atoms_move_by_Å": [3.14, 1.53, 1.51], "saddle_above_the_lowest_form_eV": 0.8}, {"between": "Cu2 and Cu2", "length_Å": 3.14, "saddle_above_the_lowest_form_eV": 0.8}], "energy_above_the_lowest_form_eV": {"Cu2": 0.0, "the split form on Cu2/Cu2": 0.07}, "neighbours_of_the_ion_that_moves_farthest": {"at_the_limiting_saddle": "2 O at 1.80 Å", "nearest_other_atom_there": "O at 2.39 Å", "nearest_O_there_had_they_not_moved": "1.43 Å", "nearest_O_when_it_is_on_its_lattice_site": "4 at 1.93 to 2.00 Å"}, "size_correction_in_the_barrier_eV": -0.05, "by_the_learned_potential_alone": {"barrier_eV": 0.73, "energies_along_the_limiting_hop_without_size_correction_eV": [0.11, 0.35, 0.6, 0.78, 0.55, 0.36, 0.11], "limiting_hop_bows_by_Å": 0.0}}, "structure": {"cell": {"a": 5.185, "b": 5.467, "c": 6.037, "alpha": 73.08, "beta": 82.57, "gamma": 66.14}, "sites": [["Cu", "1a", 0, 0, 0], ["Cu", "2i", 0.4613, 0.0685, 0.24], ["Nb", "2i", 0.2202, 0.542, 0.6538], ["O", "2i", 0.1711, 0.3112, 0.4008], ["O", "2i", 0.2384, 0.2021, 0.8987], ["O", "2i", 0.2655, 0.7448, 0.833], ["O", "2i", 0.3621, 0.7379, 0.3689]], "relaxed_in": "r²SCAN", "starting_structure": "a calculated one from the Materials Project"}, "ground_state": {"method": "r²SCAN", "program": "dft", "energy_above_hull_meV_per_atom": 28, "magnetic_order": "antiferromagnetic"}, "notes_on_the_results": {"notes": ["As the potential relaxes it, without DFT, the vacancy is lowest at Cu2. It is 0.09 eV higher when split, with one Cu between two empty sites, Cu2 and Cu2, that lie 3.05 Å apart (that Cu has 4 O at 1.87 to 1.99 Å); and 0.66 eV higher at Cu1.", "The supercell's net moment is 1.0 μB with the vacancy at rest, and 1.0 at the saddle, where the moving Cu has 0.6. Each was started from one pattern of spins, and other states of the spins or orbitals, which weren't searched, could shift the barrier. Hops that differ only in the spins of their two sites count as one, so another of them may be lower.", "On the potential's vacancy and saddle, r²SCAN found forces of 0.29 eV/Å (rms). Relaxing them in r²SCAN moved atoms by up to 0.08 Å. That took 2 steps for the vacancy and 2 steps for the saddle.", "Of 32 candidate hops, the potential has a finished band for 19. With no correction for the cell's size, it has the limiting hop's top at 0.78 eV. The lowest hops that this calculation left to the potential are one from Cu2 to the split form on Cu2/Cu2, of 1.51 Å, with its top at 0.37 eV; one from Cu2 to Cu1, of 3.15 Å, at 1.14 eV; one from Cu2 to Cu1, of 4.53 Å, at 1.19 eV. Those with no finished band include one from Cu2 to the split form on Cu2/Cu2, in which 2 atoms move, by 5.82 and 1.51 Å, whose roughly relaxed middle lies at 1.59 eV.", "By the potential alone, on structures that it relaxed and with its size corrections, joining hops into one network in the bc plane takes 0.34 eV more than its own easiest path.", "Joining hops into one network in all three directions takes 1.26 eV, by a calculation that rests partly on structures which only the potential relaxed.", "For such a defect a potential can be much farther from DFT than for a simple ion in a salt. To the potential this lattice is squeezed, with a mean pressure of 5.3 GPa, which can shift its own values. PET-OMat takes no spins as input, and learned mostly from parallel ones.", "In the supercell the potential has 0.78 eV for the saddle that limits its own easiest path, and on the same structures, with no atom moved, a second potential, MACE-MPA-0, has 0.64 eV.", "The remaining notes are on the crystal's structure and ground state.", "Without a U, the gap in r²SCAN of a compound with moments on an open d shell can be several times too narrow."]}, "run_times": {"this_property": ["The learned potential PET-OMat, relaxations and nudged elastic bands for a vacancy's hops, then single points of the smaller cell in MACE-MPA-0 (77 atoms, at least 19 paths, minima and saddles relaxed again with 311 atoms): 41 min on 16 vCPUs (AMD EPYC).", "The learned potential PET-OMat, finite-difference Hessian to precondition DFT's steps, 4 runs (77 atoms): 39 to 56 s each on 4 vCPUs, summing to 3.3 min.", "r²SCAN single point, 11 runs (77 atoms, 1 k-point, spin-polarised, charged cell): 34 to 68 s each on 4 vCPUs, summing to 9.8 min.", "r²SCAN single point, 3 runs (77 atoms, 1 k-point, spin-polarised, charged cell): 53 to 58 s each on 4 vCPUs (AMD EPYC), summing to 2.8 min.", "Together these used 12 vCPU-hours."]}}